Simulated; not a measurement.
{"formula": "Ni4N", "space_group": "Pm-3m", "property": "phonon-limited electrical resistivity", "method": {"name": "An attempt at harmonic phonons and their coupling to each spin's electrons by linear response in PBEsol, without spin–orbit coupling", "program": "dft", "known_error": "It leaves out magnons and disorder of the spins, and in our tests it gave 0.24 to 0.79 times the measured resistivities of seven magnets that are ordered at 300 K, and Fe's current a polarisation of 21%, against 77% measured in a film (arXiv:2412.20531)."}, "notes": ["It's in PBEsol since we don't run r²SCAN's linear response on magnets.", "The remaining notes are on the crystal's structure and ground state.", "r²SCAN can give a metal moments that are too large, or that the real one lacks, and can choose the wrong order."], "caution": "Some of these results are doubtful; see the notes after them.", "values": {"resistivity_300K_microohm_cm": null}, "structure": {"cell": {"a": 3.699}, "sites": [["Ni", "1a", 0, 0, 0], ["Ni", "3c", 0, 0.5, 0.5], ["N", "1b", 0.5, 0.5, 0.5]], "relaxed_in": "r²SCAN", "starting_structure": "a calculated one from the Alexandria database"}, "ground_state": {"method": "r²SCAN", "program": "dft", "energy_above_hull_meV_per_atom": 90, "magnetic_order": "ferrimagnetic", "kind_of_order_is_decided_in_this_method": false}, "notes_on_the_results": {"notes": ["No value is given. PBEsol loses or turns 85% of its moments, so the response would be of another state than the ground state's. Either state may be the real one.", "In PBEsol it has an imaginary harmonic phonon, of 4.9i meV at q = (0.5, 0.5, 0) in the reciprocal axes of the cell that is given, as folded into the magnetic cell's zone. In this magnetic order the crystal may distort, or be held by its atoms' own motion, or the functional may be wrong. A mode this small can also come from too few k-points. Over the three modes of that frequency, Ni has 100% of the atoms' mean square displacement. Of the mean square motion between Ni and its nearest neighbours (Ni and N), nearly all is across the bonds. The run stops at the first phonon past about 2.5i meV, so any that it hadn't reached may be more strongly imaginary. There were 2 runs, in which the phonons' mesh, the k-points and the Fermi surface's mesh stood for supercells of the following widths. At 11, 33 and 88 Å, some phonons came out imaginary between the calculated wavevectors. At 13, 38 and 102 Å, a calculated phonon was imaginary, at 4.9i meV.", "The run wasn't on the structure given, but on the one to which it relaxes again in PBEsol.", "The remaining notes are on the crystal's structure and ground state.", "Learned potentials relaxed some other structures of this formula and put them higher, and DFT didn't calculate them, so one may still be lower.", "The magnetic order is undecided, since the runs disagree on how the lowest states rank.", "In its magnetic order, a distortion strains the crystal by up to 0.3% and shifts atoms by up to 0.02 Å, which is averaged out in the structure that is given."]}, "run_times": {"this_property": ["PBEsol single point, 2 runs (10 atoms, spin-polarised): 11 s (100 k-points) and 25 s (968 k-points) on 4 vCPUs (Intel Xeon).", "PBEsol relaxation, 2 runs (10 atoms, 384 k-points, spin-polarised): 8 s (2 steps) and 12 s (6 steps) on 16 vCPUs (Intel Xeon).", "PBEsol DFPT electron–phonon coupling with its ground state and Boltzmann resistivity, stopped early after an imaginary phonon, 2 runs (10 atoms, spin-polarised): 20 min (432 k-points, 16-point q-mesh) and 34 min (486 k-points, 18-point q-mesh) on 60 vCPUs (Intel Xeon).", "Together these used 55 vCPU-hours."]}}